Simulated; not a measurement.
{"formula": "CsTlWCl6", "space_group": "P312", "property": "refractive index and optical absorption", "method": {"name": "r²SCAN+U+rVV10 by independent particles, moved to HSE06's gap, without excitons, local fields, phonons or spin–orbit coupling", "program": "dft", "known_error": "We have no test on magnets, and in our tests on 54 other crystals with direct gaps over 1.2 eV, it missed the refractive index measured below the gap by 3% on average."}, "notes": ["In a magnet one shift for all transitions is crude, and those within an ion's own shell, which colour many such crystals, are missing. With Tl, spin–orbit coupling could lower the edge by anything from almost nothing to about 1.2 eV, and no value from this spectrum is corrected for that. If p, d or f levels of Tl and W form a band edge, spin–orbit coupling mixes them, which can brighten a weak or forbidden transition, though not one that parity forbids, and can shrink the spread between polarisations.", "Spin–orbit coupling, which is left out, may change the gap and this spectrum.", "The onsets share the error of HSE06's gap. In our one test on a magnet of a 4d or 5d metal HSE06's gap was about 2 eV wider than the measured one, and in 44 magnetic insulators of 3d metals it missed by 0.7 eV on average.", "The remaining notes are on the crystal's structure and ground state.", "The magnetic orders were compared without spin–orbit coupling, which is strong on W, and can change which is lowest.", "r²SCAN+U+rVV10 can choose the wrong magnetic order, or give one to a crystal that really has none."], "caution": "Some of these results are doubtful; see the notes after them.", "structure": {"cell": {"a": 7.571, "c": 6.443}, "sites": [["Cs", "1a", 0, 0, 0], ["Tl", "1d", "1/3", "2/3", 0.5], ["W", "1f", "2/3", "1/3", 0.5], ["Cl", "6l", 0.4115, 0.0728, 0.7168]], "relaxed_in": "r²SCAN+U+rVV10 (U = 3 eV on W)", "starting_structure": "a calculated one from the Alexandria database"}, "values": {"refractive_index_at_long_wavelengths": 1.87, "electronic_permittivity": 3.49, "refractive_index_at_589_nm": 1.91, "refractive_index_at_589_nm_by_polarisation": {"across c": 1.94, "along c": 1.87}, "birefringence_at_long_wavelengths": 0.108, "birefringence_at_589_nm": 0.068, "abbe_number": null, "onset_of_direct_absorption_at_1_per_μm_eV": 1.29, "onset_above_band_gap_eV": 0.0, "onset_of_direct_absorption_at_10_per_μm_eV": 2.65, "direct_absorption_at_589_nm_per_μm": 0, "efficiency_of_an_ideal_solar_cell_0.5_μm_thick_by_direct_absorption_percent": 14.1}, "ground_state": {"method": "r²SCAN+U+rVV10", "program": "dft", "energy_above_hull_meV_per_atom": 116, "magnetic_order": "antiferromagnetic", "kind_of_order_is_decided_in_this_method": false}, "notes_on_the_results": {"notes": ["Every transition is moved down by 0.14 eV, which makes the least direct gap 1.29 eV, as in HSE06. That is also its band gap.", "The transition across r²SCAN+U+rVV10's least direct gap is weak: its Kane energy 2|p|²/m is 0.10 eV, as a mean over polarisations (0.15 across c and 0.00 along c). No transition at that point up to 3.0 eV higher has a mean Kane energy of 1 eV.", "Some polarisation reaches 1 per μm at 1.29 eV, but from 1.96 to 2.58 eV none does, and only at 2.88 eV do they all. By axis, it is first reached at 1.29 eV across c and 2.88 eV along c. In between, the strongest absorption falls back to 0.00 per μm, at 2.14 eV.", "Up to 8 eV, the mean ε₂, smoothed by 0.1 eV, has 7 peaks, of which the lowest in energy and the most prominent are 0.62 at 1.4 eV, 1.6 at 3.4 eV, 1.8 at 4.3 eV and 4.6 at 7.4 eV.", "The mean index rises by 0.2335 from 656 to 486 nm, for an Abbe number of 3.9, which doesn't count, since the crystal absorbs at or near those wavelengths.", "Sunlight (AM1.5G) offers 36.1 mA/cm² above the band gap of 1.29 eV, of which a film 500 nm thick on a mirror, with no reflection at its front, absorbs 15.8. With only the radiative loss of a perfect absorber with that gap, a film's efficiency would be 14.1%.", "A weaker band lies below the main absorption, and the onset at 1 per μm may be either's.", "The remaining notes are on the crystal's structure and ground state.", "The magnetic order is undecided, since the lowest states are too close to rank with confidence.", "The gap depends on the order: in r²SCAN+U+rVV10 and on the same k-points, another state, with a net moment of 2.0 μB per formula unit, has a gap that is 0.15 eV narrower.", "The gap in r²SCAN+U+rVV10 may be too narrow, but a U on Mo or W can also open a gap in a crystal that is really a metal."]}, "run_times": {"this_property": ["HSE06 single point with band energies (18 atoms, 18 k-points, bands at 3 k-points, spin-polarised): 97 s on 16 vCPUs (Intel Xeon).", "HSE06 single point with band energies (18 atoms, 18 k-points, bands at 3 k-points, spin-polarised): 62 s on 32 vCPUs (AMD EPYC).", "PBEsol+U single point, 2 runs (18 atoms, 2×2×2 k-mesh, spin-polarised): 7 to 11 s each on 4 vCPUs.", "PBEsol+U search for the lowest filling of the orbitals (18 atoms, 2×2×2 k-mesh, spin-polarised, light settings): 80 s on 4 vCPUs (Intel Xeon).", "r²SCAN+U+rVV10 single point with independent-particle optics (18 atoms, 75 k-points, 197 bands, k·p interpolation between the k-points, spin-polarised): 97 s on 16 vCPUs (Intel Xeon).", "r²SCAN+U+rVV10 single point with independent-particle optics (18 atoms, 75 k-points, 1 k-point for the optics, 41 empty bands, spin-polarised): 39 s on 16 vCPUs (Intel Xeon).", "Together these used 1.7 vCPU-hours."]}}